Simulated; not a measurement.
{"formula": "YBi(AsO4)2", "space_group": "I-4m2", "property": "piezoelectric response", "method": {"name": "r²SCAN, from the Berry phases and stresses of strained cells, the Born charges and the vibrations at Γ, at 0 K", "program": "dft", "known_error": "In our tests of r²SCAN on three crystals like wurtzite, d₃₃ was 2 to 20% from the measured one, and a soft crystal's coefficients, or those whose electrons' and atoms' parts largely cancel, can be much further off."}, "notes": ["The coefficients are the independent ones of one domain, in Voigt's notation, with x along a and y in the plane of a and b. e is for a held strain, and d for a free crystal. Both change sign in the inverted crystal.", "The values leave out spin–orbit coupling.", "The remaining notes are on the crystal's structure and ground state.", "With spin–orbit coupling a gap in r²SCAN is usually too narrow, so it needn't be nearer the real one than the gap without."], "values": {"largest_longitudinal_e_C_per_m2": 0.49, "largest_longitudinal_d_pC_per_N": 4.0, "largest_shear_d_pC_per_N": 7.7, "size_of_hydrostatic_d_pC_per_N": 0.0, "largest_longitudinal_g_mV_m_per_N": 27.2, "largest_thickness_coupling_k2_percent": 0.8, "largest_shear_thickness_coupling_k2_percent": 2.2, "largest_clamped_film_e31f_C_per_m2": 0.54, "largest_harvesting_figure_GPa": 2.1, "e_C_per_m2": {"e15": 0.39, "e31": 0.5}, "d_pC_per_N": {"d15": 7.7, "d31": 2.7}, "elastic_constants_GPa": {"C11": 227, "C12": 41.4, "C13": 91.7, "C33": 309, "C44": 50.6, "C66": 13.5}}, "structure": {"cell": {"a": 7.176, "c": 6.371}, "sites": [["Y", "2a", 0, 0, 0], ["Bi", "2c", 0, 0.5, 0.25], ["As", "2b", 0, 0, 0.5], ["As", "2d", 0, 0.5, 0.75], ["O", "8i", 0.1764, 0, 0.676], ["O", "8i", 0.3171, 0, 0.0825]], "relaxed_in": "r²SCAN", "starting_structure": "a calculated one, made by putting other elements into a structure from the Materials Project or the Crystallography Open Database and relaxing it with the learned potential PET-OMat"}, "ground_state": {"method": "r²SCAN", "program": "dft", "energy_above_hull_meV_per_atom": 13, "magnetic_order": "none"}, "notes_on_the_results": {"notes": ["The longitudinal e is largest in size along (x, y, z) = (0.82, 0.00, 0.58), at +0.49 C/m². Of that, +0.02 comes from the electrons with the atoms held, and +0.47 from the atoms' shifts, to which the vibration at 753 cm⁻¹ (80% O and 20% As, by kinetic energy) gives +0.29.", "A plate's most nearly longitudinal thickness vibration has a coupling k² of up to 0.8%, with the plate's normal along (x, y, z) = (0.84, 0.00, 0.54). Along it, the static permittivity with the cell held is 16.1, and the stiffness against stretching is 220 GPa. A shear thickness vibration's k² is up to 2.2%, with the normal along a. Its motion is along (x, y, z) = (0.00, 0.00, 1.00), with an e of 0.39 C/m² in size and a stiffness at zero field of 50.6 GPa. The static permittivity along that normal is 14.8.", "In a film that its substrate holds in the plane, the transverse coefficient e₃₁,f, which is the charge on its faces for a stretch in the plane, is up to 0.54 C/m² in size, with the film's normal along (x, y, z) = (0.91, 0.00, 0.41). With that normal, e₃₁,f is −0.54 C/m² for a stretch along (x, y, z) = (−0.41, 0.00, 0.91), against −0.35 for one across that. Of the −0.54, +0.05 comes from the electrons with the atoms held, and −0.59 from the atoms' shifts, to which the vibration at 753 cm⁻¹ (80% O and 20% As, by kinetic energy) gives −0.50. The harvesting figure e₃₁,f²/ε is up to 2.1 GPa, with the normal along (x, y, z) = (0.92, 0.00, 0.40), where the film's relative permittivity is 15.7.", "In size, the largest longitudinal d is 4.0 pC/N, along (x, y, z) = (0.82, 0.00, 0.58). The largest voltage coefficient g of a plate with electrodes on its faces, which is d over the free crystal's permittivity, both along its normal, is 27.2 mV m/N, along (x, y, z) = (0.84, 0.00, 0.54). The largest shear coefficient of any cut is 7.7 pC/N in size, with the field along a, and the shear in a plane that contains the field. The crystal isn't polar, so an equal pressure on all sides gives no polarisation.", "The remaining notes are on the crystal's structure and ground state.", "Without spin–orbit coupling, a wide gap in r²SCAN of an oxide of Bi is typically within about 10% of the measured edge of absorption."]}, "run_times": {"this_property": ["r²SCAN DFPT Γ-point phonons, permittivity and Born charges with their ground state (12 atoms, 4×4×4 k-mesh, further k-points of its own for the field's response): 28 s on 16 vCPUs (AMD EPYC).", "r²SCAN single point with Berry-phase polarisation, 5 runs (12 atoms, 5×5×5 k-mesh): 8 to 13 s each on 4 vCPUs (AMD EPYC), summing to 52 s.", "Together these used 11 vCPU-minutes."]}}